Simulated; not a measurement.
{"formula": "Mn6O7F5", "space_group": "Cm", "property": "surface energy and band edges", "of": {"face": "(1 0 -1)", "terminations": ["0.5 F (out of 3 F), with 2 F at 0.91 Å beneath it as cut", "2.5 F (out of 3 F), with Mn6O6 at 1.28 Å beneath it as cut"]}, "method": {"name": "r²SCAN+U (U = 1.7 eV on Mn) on a slab", "program": "dft"}, "notes": ["The cut shares one plane's atoms unevenly between the two sides, and a face that ends in a whole plane can have very different values.", "The cut breaks 8.2 Mn–F (1.85 to 2.35 Å) and 1.8 Mn–O (2.18 Å) bonds per nm², besides 1.8 Mn–F (2.53 Å) contacts, for the two new faces together.", "The slab's two sides differ, so its energy and stress are their means, and any pair of numbers is in the order of the terminations.", "With a U, the d or f electrons at a face may have several states, and no other was sought.", "The slab is bare and stoichiometric. A learned potential (PET-OMat) chose its cut.", "The remaining notes are on the crystal's structure and ground state.", "In our tests on oxides, the gap in r²SCAN with a U missed measured ones by 0.5 eV on average, and was about as often too wide as too narrow.", "r²SCAN+U can choose the wrong magnetic order, or give one to a crystal that really has none."], "caution": "Some of these results are doubtful; see the notes after them.", "values": {"mean_surface_energy_J_per_m2": null, "ionisation_energy_eV": null, "electron_affinity_eV": null}, "structure": {"cell": {"a": 9.178, "b": 6.163, "c": 7.886, "beta": 117.65}, "sites": [["Mn", "2a", 0, 0, 0], ["Mn", "2a", 0.0094, 0, 0.4871], ["Mn", "2a", 0.3375, 0, 0.8335], ["Mn", "2a", 0.3496, 0, 0.3227], ["Mn", "2a", 0.666, 0, 0.1793], ["Mn", "2a", 0.6683, 0, 0.6482], ["O", "2a", 0.575, 0, 0.3909], ["O", "4b", 0.0007, 0.3025, 0.0052], ["O", "4b", 0.1734, 0.1976, 0.6608], ["O", "4b", 0.3427, 0.3048, 0.3227], ["F", "2a", 0.127, 0, 0.2973], ["F", "2a", 0.2174, 0, 0.0184], ["F", "2a", 0.4627, 0, 0.6389], ["F", "2a", 0.7684, 0, 0.9317], ["F", "2a", 0.885, 0, 0.6891]], "relaxed_in": "r²SCAN+U (U = 1.7 eV on Mn)", "starting_structure": "a calculated one from the Materials Project", "slab": {"atoms": 180, "thickness_A": 18.0, "surface_cell": {"a": 10.82, "b": 10.83, "gamma": 110.6}}}, "ground_state": {"method": "r²SCAN+U", "program": "dft", "energy_above_hull_meV_per_atom": 27, "magnetic_order": "antiferromagnetic"}, "notes_on_the_results": {"notes": ["As cut, the slab has an electric field inside, from a polar cut or from charge that passes between its sides, and it wasn't relaxed. Another termination of this face needn't have one. Such a field tilts a slab's levels, and makes its energy depend on its thickness. So its figures are unreliable, and none is given as a value."], "on_the_method": {"known_error": "None applies, since it gives no value."}}, "run_times": {"this_property": ["The learned potential PET-OMat, first guess at the structure, which DFT may not use (36 atoms): 15 s on 4 vCPUs (AMD EPYC).", "The learned potential PET-OMat, screening and relaxations of candidate slabs, 2 runs: 2.1 min (at most 96 atoms, 3 faces) and 5.8 min (at most 200 atoms, 13 faces) on 16 vCPUs.", "r²SCAN+U single point, 4 runs (spin-polarised): from 29 s (36 atoms, 28 k-points) to 11 min (36 atoms, 450 k-points) on 16 vCPUs, summing to 28 min.", "r²SCAN+U single point (180 atoms, 25 k-points, spin-polarised, cell with vacuum): 34 min on 32 vCPUs (Intel Xeon).", "r²SCAN+U single point with band energies (36 atoms, 24 k-points, bands at 1 k-point, spin-polarised): 36 s on 16 vCPUs (Intel Xeon).", "HSE06 single point with band energies (36 atoms, 24 k-points, bands at 4 k-points, spin-polarised): 3.1 min on 32 vCPUs (Intel Xeon).", "Together these used 30 vCPU-hours.", "These runs were for 2 cuts of its faces together."]}}